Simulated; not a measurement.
{"formula": "BaMnAsF", "space_group": "P4/nmm", "property": "magnetic ordering temperature, exchange couplings and magnons", "method": {"name": "r²SCAN linear response, with a classical Monte Carlo", "program": "The DFT code and UppASD 6.0.2"}, "notes": ["These values belong to the calculated collinear order, which may well not be the real one, and another order would have others.", "The spins are turned slightly, with all the electrons free to relax, and the energy is mapped on E = −Σ J e·e over pairs of unit vectors, so a positive J favours parallel spins.", "The Curie–Weiss temperature is much rougher than an ordering temperature, and can have the wrong sign where couplings compete.", "A coupling's neighbours are the number of such pairs that an atom of its first site has, on average.", "With the same couplings, quantum spins S would have mean-field and Curie–Weiss temperatures (S + 1)/S times as large as these classical ones.", "The remaining notes are on the crystal's structure and ground state.", "r²SCAN can choose the wrong magnetic order, or give one to a crystal that really has none."], "caution": "Some of these results are doubtful; see the notes after them.", "values": {"neel_temperature_K": 245, "mean_field_temperature_K": 980, "curie_weiss_temperature_K": -2080, "model_keeps_the_order": true, "magnon_bandwidth_meV": 111, "fastest_magnon_speed_km_per_s": 31, "mean_spins_with_what_they_induce_μB": {"Mn": 4.59}, "chief_couplings": [{"pair": "Mn–Mn", "distance_Å": 3.02, "neighbours": 4, "spins": "opposed", "J_meV": -98.4}, {"pair": "Mn–Mn", "distance_Å": 4.27, "neighbours": 4, "spins": "parallel", "J_meV": -36.1}, {"pair": "Mn–Mn", "distance_Å": 6.03, "neighbours": 4, "spins": "parallel", "J_meV": 0.6}]}, "structure": {"origin_choice": 2, "cell": {"a": 4.267, "c": 9.604}, "sites": [["Ba", "2c", 0.25, 0.25, 0.3391], ["Mn", "2a", 0.75, 0.25, 0], ["As", "2c", 0.25, 0.25, 0.8492], ["F", "2b", 0.75, 0.25, 0.5]], "relaxed_in": "r²SCAN", "starting_structure": "a calculated one from the Open Quantum Materials Database"}, "ground_state": {"method": "r²SCAN", "program": "dft", "energy_above_hull_meV_per_atom": 0, "magnetic_order": "antiferromagnetic"}, "notes_on_the_results": {"notes": ["In this calculation it is an insulator.", "All of one atom's couplings add up to: Mn +253 meV. In such a sum each counts as positive where it favours this order. The model fades them out between 7 and 14 Å, and each sum is of the faded ones, though the chief couplings are given whole. In the model, parallel spins lie 395 meV per spin above this order, with the structure held.", "This order isn't quite stable in the model, but cooling it in UppASD finds nothing that is lower by a thousandth of its energy.", "In one direction its order has next to no stiffness, since its layers or chains are hardly coupled or since couplings cancel, and a lone layer or chain of such spins never quite orders. So the Monte Carlo's figure is only an estimate: the temperature at which the order spreads across the finite sample that was simulated, or across one of its layers. Whether and where the real crystal orders would depend on its anisotropy and on quantum fluctuations, which are left out. Couplings that oppose this order cancel 36% of those that favour it. The Monte Carlo's figure is sensitive to errors in that share.", "The magnons are from linear spin-wave theory without anisotropy. The long waves' speed in the slowest direction couldn't be settled.", "The response is on a k-mesh of 147 points, with a smearing of 0.05 eV.", "For Cr, Mn, Fe and Ni, r²SCAN's couplings are usually too strong (judging by Alaei et al., arXiv:2504.15764). Classical spins order too low, which partly hides that in the temperature.", "The remaining notes are on the crystal's structure and ground state.", "Without a U, the gap in r²SCAN of a compound with moments on an open d shell can be several times too narrow."]}, "run_times": {"this_property": ["r²SCAN single point (8 atoms, 100 k-points, spin-polarised, light settings): 12 s on 4 vCPUs (AMD EPYC).", "r²SCAN single point with exchange couplings (8 atoms, 147 k-points, spin-polarised): 3.1 min on 4 vCPUs (Intel Xeon).", "UppASD, classical Heisenberg Monte Carlo temperature scan with the model's ground state and spin waves (2 spins and 142 couplings per cell, supercells of some thousands of spins): 3.1 min on 2 vCPUs (AMD EPYC).", "Together these used 19 vCPU-minutes."]}}